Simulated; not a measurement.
{"formula": "CmBr4", "space_group": "P-1", "property": "band gap", "method": {"name": "HSE06, without phonons or spin–orbit coupling, but for the values that name the coupling", "program": "dft", "known_error": "We have no test on such magnets, and in our tests on four magnetic dioxides of actinides HSE06 missed the measured gap by 0.3 eV on average."}, "notes": ["HSE06's band edges were sought on its k-mesh, at points where the ground state's bands lie at or near their edges, and where its own levels pointed to a narrower gap. So a place that symmetry doesn't fix is usually taken from those bands, and is only rough.", "That is with the moments along c, and is only an estimate, since a magnet's band edges may be other states in the two methods.", "Coordinates of k are in the reciprocal axes of the conventional cell.", "The remaining notes are on the crystal's structure and ground state.", "Nearly all the compounds of Cm from which the hull is built are copies of like elements' compounds, so a missing competing phase is likelier than usual.", "A partly filled 5f shell has several states in r²SCAN, and a calculation can end in one that is up to 0.1 eV per atom above the lowest, with another gap and another ranking of the magnetic orders.", "The ground state's moments on curium are the spins alone, without the orbital moments that spin–orbit coupling brings. The real moments on curium, and their order, may be quite different, or they may vanish.", "r²SCAN puts the filled 5f levels of curium too high and the empty ones too low, so the real gap may be much wider than r²SCAN's, as it was by 1.5 to 2 eV in our tests of three dioxides.", "r²SCAN+rVV10 can choose the wrong magnetic order, or give one to a crystal that really has none."], "structure": {"cell": {"a": 7.196, "b": 7.428, "c": 7.59, "alpha": 67.28, "beta": 63.6, "gamma": 69.05}, "sites": [["Cm", "2i", 0.1616, 0.006, 0.1853], ["Br", "2i", 0.0749, 0.6966, 0.5782], ["Br", "2i", 0.1436, 0.7404, 0.0109], ["Br", "2i", 0.3362, 0.1062, 0.4724], ["Br", "2i", 0.4209, 0.2613, 0.8595]], "relaxed_in": "r²SCAN+rVV10", "starting_structure": "a guess, made by putting other elements into another crystal's structure, with its cell estimated from like compounds, by learned potentials and a fit to DFT's volumes"}, "values": {"band_gap_eV": 3.16, "gap_type": "indirect, but nearly direct", "valence_top_at": "near k = (0, 0.37, 0.11)", "conduction_bottom_at": "near k = (0.22, −0.11, 0.09)", "least_direct_gap_eV": 3.18, "least_direct_gap_at": "near k = (0, 0.37, 0.11)", "band_gap_with_spin_orbit_eV": 3.07}, "ground_state": {"method": "r²SCAN+rVV10", "program": "dft", "energy_above_hull_meV_per_atom": 26, "band_gap_eV": 2.38, "band_gap_with_spin_orbit_eV": 2.29, "magnetic_order": "antiferromagnetic"}, "notes_on_the_results": {"notes": ["At their nearest, the two edges' k-points lie 0.25 Å⁻¹ apart.", "The gap with spin–orbit coupling is HSE06's, less the 0.09 eV that the coupling takes from the gap in r²SCAN+rVV10 on this structure."]}, "run_times": {"this_property": ["HSE06 single point with band energies (10 atoms, 3×3×3 k-mesh, bands at 10 k-points, spin-polarised): 11 min on 16 vCPUs (Intel Xeon).", "PBEsol+U single point (10 atoms, 8 k-points, spin-polarised): 13 s on 4 vCPUs (Intel Xeon).", "HSE06 single point (10 atoms, 3×3×3 k-mesh, spin-polarised): 4.4 min on 16 vCPUs (Intel Xeon).", "Together these used 4.0 vCPU-hours."]}}